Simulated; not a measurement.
{"subject": "Diffusion of one W adatom on Ta(110) with Mo in a quarter of its top layer", "series": ["Adatoms on Ta(110) with Mo in a quarter of its top layer, in which the adatom changes", "W adatoms on Ta(110), with a solute in a quarter of its top layer, in which the solute changes"], "substrate": "The cell has Mo₄Ta₆₀ and one adatom, in 11.41 × 11.41 Å at 109°, and is 22.5 Å high. It was cut from the bcc crystal (a = 3.294 Å in r²SCAN+rVV10), with close-packed rows along x, and its lowest 32 atoms are held. The added element's arrangement is a chosen model, p(2×2), and wasn't compared with others, such as mixed, clustered or misfitted ones. The clean slab was relaxed in each semilocal method, also from one random shake, which found nothing lower by over 0.02 eV. No other reconstruction was tried, whatever the real face does.", "method": {"r²SCAN+rVV10": "Plane-wave PAW in the DFT code, with a cutoff of 450 eV (the middle of a smooth one), 3 × 3 k-points centred on Γ, Gaussian smearing of 0.15 eV extrapolated to zero, and a dipole correction. Spin is collinear, with a free moment. Each site and saddle is converged to 0.03 eV/Å on DFT's own forces, and each saddle's DFT curvature along its path is negative or nearly zero, unless a doubt says otherwise. Forces had an SCF tolerance of 1e-6 eV an atom, which is looser than the default. Each energy had the default, and the program's search for lower electronic states.", "PBEsol": "Converged in the same way at its own lattice constant (-0.4%), with a cutoff of 420 eV. Its points began at r²SCAN+rVV10's, and it had no search of its own for other sites or paths.", "RPBE": "Converged in the same way at its own lattice constant (+1.4%), with a cutoff of 420 eV. Its points began at r²SCAN+rVV10's, and it had no search of its own for other sites or paths.", "search": "The learned potential PET-MAD-S v1.6.0 and then PET-OMat-S v1.0.0, corrected to this case's 28 r²SCAN+rVV10 points, proposed the structures. From 13 unlike places it found 2 sites and traced 5 paths between sites, and 2 exchanges with one surface atom, of which DFT followed the lowest if it came within about 0.6 eV of the hops. Every energy here is DFT's, but which sites a saddle joins, and the stability of each point in other directions, rest on that corrected potential.", "left_out": "The energies have no zero-point or thermal part, and no spin–orbit coupling. The cell is neutral, and the surface has no defects but those named."}, "known_errors": ["No measurement on a strained, capped, alloyed or partly covered metal was compared. Against 87 measured barriers on flat faces, mostly of metals, r²SCAN+rVV10's median error is 26% (0.08 eV), more often too high than too low, which misses our mark of 20%. Between cases that share an adatom or a substrate and differ by over 0.1 eV, it has the right order in 169 of 186 pairs, with a mean error of 47% of the mean difference. The measurements have errors too, and those of different laboratories sometimes differ severalfold. On the 67 that all three have, the median errors are 25% in r²SCAN+rVV10, 26% in PBEsol and 19% in RPBE.", "Against 26 measured adsorption energies of metal atoms, nearly all on metals, r²SCAN+rVV10's median error is 26% (0.53 eV; always guessing the measured median gives 15%), and it binds too strongly in 21. That misses our mark of 10%.", "A harder search from other starts, begun on another potential, was made for 24 random cases of this sort. It changed none of 31 barriers by over 0.03 eV, and 2 more had a value in only one of the searches. Rearranged structures are only met by chance, and it met one over 0.1 eV below the usual search's lowest in 1 of those cases. In one its lowest site was 1.6 eV (20%) higher.", "In 15 random cases on flat metals, two more layers with a finer k-mesh and more vacuum changed barriers by a mean of 0.01 eV (2% of their mean size) and at most 0.03 eV, and adsorption energies by a mean of 0.04 eV (1% or less of their mean size) and at most 0.14 eV. In 1 case the larger cell gave no barrier. In one more the two cells' lowest sites were unlike structures, 2.8 eV apart.", "In 11 random cases on flat metals, a wider cell changed barriers by a mean of 0.01 eV (3% of their mean size) and at most 0.07 eV, and adsorption energies by a mean of 0.04 eV (1% of their mean size) and at most 0.11 eV. In one more the two cells' lowest sites were unlike structures, 1.1 eV apart."], "meanings": "An adsorption energy is from the clean slab and the free atom, and is negative where the atom binds. A barrier for hopping is the highest saddle on the lowest route that was found from the adatom's lowest site to a copy of it, less that site's energy. A structure counts as rearranged, and not as a site, if an atom of the slab has left its place, or if the adatom lies over 2 Å below where it would touch the slab from above (by covalent radii). In an exchange the adatom takes a surface atom's place, and that atom becomes the adatom. Its barrier also counts from the lowest site.", "doubts": ["Some of these results are doubtful; see the notes after them."], "energies_eV": {"barrier for hopping, in the easiest direction": {"r²SCAN+rVV10": 1.332, "PBEsol": 1.332, "RPBE": 1.273}, "barrier for exchange with a surface atom": {"r²SCAN+rVV10": 1.916, "PBEsol": 1.823, "RPBE": 1.86}, "adsorption energy": {"r²SCAN+rVV10": -6.675, "PBEsol": -7.476, "RPBE": -6.255}}, "agreement_between_methods": ["The barrier for hopping spans 0.059 eV among these 3 methods, or 4% of their mean size.", "The adsorption energy spans 1.221 eV among these 3 methods, or 18% of their mean size.", "Of the easiest hop and exchange, the easiest hop is lower in r²SCAN+rVV10, PBEsol and RPBE.", "They agree on the sign of each energy that more than one of them gives."], "rates_per_second": {"about": "At 25, 100, 250 and 400 °C, for crossing one copy of that saddle from the site that its barrier counts from, by transition-state theory with no tunnelling or recrossing. Every method takes r²SCAN+rVV10's prefactors, which treat the adatom alone, on a held slab, as a quantum harmonic oscillator. The prefactors haven't been checked against measurements, and an error of 0.1 eV in a barrier changes a rate 49-fold at 25 °C and 5.6-fold at 400 °C.", "hopping, in the easiest direction": {"prefactor": "2.3e12, 2.3e12, 2.3e12, 2.3e12 (from vibrations of 2.0, 3.3 and 5.2 THz at the site, and 3.0 and 4.8 THz across the saddle)", "r²SCAN+rVV10": "7.0e-11, 2.3e-6, 3.4e-1, 2.4e2", "PBEsol": "7.0e-11, 2.3e-6, 3.4e-1, 2.4e2", "RPBE": "7.0e-10, 1.5e-5, 1.2e0, 6.7e2", "fastest_over_slowest": "9.9, 6.3, 3.7, 2.8"}, "exchange with a surface atom": {"prefactor": "2.3e12, 2.3e12, 2.3e12, 2.3e12 (assumed to be that for hopping in the easiest direction, so these rates may be tenfold off or more)", "r²SCAN+rVV10": "9.4e-21, 3.0e-14, 8.0e-7, 1.0e-2", "PBEsol": "3.5e-19, 5.5e-13, 6.3e-6, 5.1e-2", "RPBE": "8.4e-20, 1.7e-13, 2.8e-6, 2.7e-2", "fastest_over_slowest": "37, 18, 7.9, 5"}}, "routes_in_r²SCAN+rVV10": {"barrier for hopping, in the easiest direction": "Routes of this height span the whole plane. On the corrected potential one of them has 2 moves, of 2.5 and 3.2 Å, and advances by (-1.9, 5.4) Å.", "barrier for exchange with a surface atom": "On the corrected potential the Mo atom that is pushed out ends 3.0 Å from where the adatom was."}, "sites_and_saddles_in_r²SCAN+rVV10": {"lowest site": {"place": "a long bridge (the lattice's own site)", "nearest_neighbours_A": "1 Mo at 2.36, 1 Ta at 2.51, 2 Ta at 2.79", "height_over_the_clean_slab's_outermost_atom_A": 1.63, "most_displaced_atom_of_the_slab": "Ta, by 0.12 Å", "adatom's_Bader_charge_e": -0.54, "adatom's_Hirshfeld_moment_muB": 0.0, "change_in_the_work_function_eV": -0.35, "atoms_around_the_adatom_A": "W 0.00 0.00 0.00; Mo -0.89 -1.26 -1.78; Ta 1.07 1.51 -1.69; Ta -1.80 1.49 -1.53; Ta 2.00 -1.20 -1.53; Ta 0.09 0.13 -3.93"}, "saddle of the hop": {"energy_over_the_lowest_site_eV": 1.332, "place": "a short bridge", "nearest_neighbours_A": "1 Ta at 2.42, 1 Ta at 2.43", "height_over_the_clean_slab's_outermost_atom_A": 1.81, "most_displaced_atom_of_the_slab": "Mo, by 0.18 Å", "adatom's_Bader_charge_e": -0.51, "adatom's_Hirshfeld_moment_muB": 0.6, "cell's_moment_muB": 0.41, "change_in_the_work_function_eV": -0.35, "adatom's_rough_share_of_the_motion_along_the_path": 0.9, "atoms_around_the_adatom_A": "W 0.00 0.00 0.00; Ta 0.59 -1.42 -1.87; Ta -0.42 1.45 -1.90; Ta -2.20 -1.25 -1.71; Mo 2.37 1.26 -1.78; Mo -3.30 1.40 -1.88; Ta 3.46 -1.35 -1.80"}, "saddle of the exchange": {"energy_over_the_lowest_site_eV": 1.916, "nearest_neighbours_A": "1 Mo at 2.48, 1 Ta at 2.49, 2 Ta at 2.59, 1 Ta at 2.62", "height_over_the_clean_slab's_outermost_atom_A": 0.42, "most_displaced_atom_of_the_slab": "Mo, by 1.33 Å, with its neighbours 1 Ta at 2.46, 1 W at 2.48, 2 Ta at 2.58, 1 Ta at 2.61 Å", "adatom's_Bader_charge_e": -0.77, "adatom's_Hirshfeld_moment_muB": 0.0, "change_in_the_work_function_eV": 0.11, "adatom's_rough_share_of_the_motion_along_the_path": 0.45, "atoms_around_the_adatom_A": "W 0.00 0.00 0.00; Mo 1.43 2.02 -0.04; Ta -1.42 -2.02 -0.29; Ta -2.40 0.91 -0.36; Ta 1.67 -1.95 -0.36; Ta -0.29 -0.41 -2.57; Ta -1.14 2.32 -2.55; Ta 2.57 -0.30 -2.55; Ta 1.73 2.43 -2.60; Ta -0.23 3.96 -0.38; Ta 3.82 1.09 -0.38; Ta -3.11 -0.39 -2.68; Ta 0.68 -3.07 -2.68"}, "end of the exchange": {"nearest_neighbours_A": "1 Mo at 2.39, 1 Ta at 2.66, 1 Ta at 2.74, 4 Ta at 2.88", "height_over_the_clean_slab's_outermost_atom_A": -0.15, "most_displaced_atom_of_the_slab": "Mo, by 2.32 Å, with its neighbours 1 W at 2.39, 1 Ta at 2.49, 2 Ta at 2.81 Å", "place": "in the place of the atom that it pushed out", "adatom's_Bader_charge_e": -0.69, "adatom's_Hirshfeld_moment_muB": 0.0, "change_in_the_work_function_eV": -0.35, "atoms_around_the_adatom_A": "W 0.00 0.00 0.00; Mo 0.90 1.28 1.81; Ta -0.93 -1.32 -2.11; Ta 0.97 1.37 -2.16; Ta -2.88 0.08 0.16; Ta 1.03 -2.69 0.16; Ta 2.87 0.04 0.24; Ta -0.92 2.72 0.24; Ta 1.94 -1.32 -2.07; Ta -1.89 1.39 -2.07; Ta -1.85 -2.61 0.17; Ta 1.94 2.74 0.10"}, "other site 1": {"energy_over_the_lowest_site_eV": 0.322, "place": "0.3 Å from a long bridge (the lattice's own site)", "nearest_neighbours_A": "2 Ta at 2.50, 1 Mo at 2.53, 1 Ta at 2.96", "height_over_the_clean_slab's_outermost_atom_A": 1.63, "most_displaced_atom_of_the_slab": "Ta, by 0.17 Å", "adatom's_Bader_charge_e": -0.54, "adatom's_Hirshfeld_moment_muB": 0.0, "change_in_the_work_function_eV": -0.33, "atoms_around_the_adatom_A": "W 0.00 0.00 0.00; Ta -1.31 -1.28 -1.71; Ta 0.76 1.66 -1.71; Mo 1.60 -1.13 -1.60; Ta -2.08 1.47 -1.51; Ta -0.27 0.19 -3.92; Ta 3.59 1.45 -1.60; Ta -0.18 -3.88 -1.60"}}, "clean_surface": {"work_function_eV": {"r²SCAN+rVV10": 4.85, "PBEsol": 4.75, "RPBE": 4.52}, "top_layer's_d_band_centre_from_the_Fermi_level_eV": {"r²SCAN+rVV10": {"Mo": 0.37, "Ta": 1.15}}}, "free_atom": {"moment_muB": {"r²SCAN+rVV10": 6.0, "PBEsol": 6.0, "RPBE": 6.0}, "note": "Each is that method's lowest state, while the real atom has 4 unpaired electrons (by ASE's table)."}, "notes_on_the_results": {"doubts": ["For the clean slab, the program warned in r²SCAN+rVV10 that it couldn't confirm the electronic state as the lowest."]}, "run_times": ["r²SCAN+rVV10 relaxation of a bulk metal in the DFT code (1 atoms): 12 s on 8 vCPUs (AMD EPYC).", "r²SCAN+rVV10 relaxation of a clean slab (64 atoms): 2,169 s on 16 vCPUs (AMD EPYC).", "search for sites and paths on the learned potential PET-MAD-S v1.6.0 (65 atoms): 279 s on 8 vCPUs (AMD EPYC).", "r²SCAN+rVV10 single points that steer the search in the DFT code, 7 runs (65 atoms): 15 to 41 s each on one H100.", "search for sites and paths on the learned potential PET-OMat-S v1.0.0, corrected to the DFT points so far, 3 runs (65 atoms): 143 to 240 s each on 8 vCPUs (AMD EPYC).", "r²SCAN+rVV10 points that settle a minimum, and its search for lower states, in the DFT code, 3 runs (65 atoms): 65 to 78 s each on one H100.", "r²SCAN+rVV10 points that settle a saddle, and its search for lower states, in the DFT code, 2 runs (65 atoms): 85 to 95 s each on one H100.", "r²SCAN+rVV10 single point of a clean slab, with the search for lower states, in the DFT code (64 atoms): 215 s on one H100.", "r²SCAN+rVV10 states of a free atom in the DFT code (1 atoms): 31 s on 8 vCPUs (AMD EPYC).", "r²SCAN+rVV10 single points for the adatom's vibrations in the DFT code, 2 runs (65 atoms): 29 to 63 s each on one H100.", "PBEsol relaxation of a bulk metal in the DFT code (1 atoms): 8 s on 8 vCPUs (AMD EPYC).", "PBEsol relaxation of a clean slab, 2 runs (64 atoms): 58 to 464 s each on 16 vCPUs (AMD EPYC).", "PBEsol single point of a clean slab, with the search for lower states, in the DFT code (64 atoms): 842 s on 16 vCPUs (Intel Xeon).", "PBEsol states of a free atom in the DFT code (1 atoms): 13 s on 8 vCPUs (AMD EPYC).", "PBEsol points that settle a minimum, and its search for lower states, in the DFT code (65 atoms): 37 s on one H100.", "PBEsol points that settle a saddle, and its search for lower states, in the DFT code, 2 runs (65 atoms): 43 to 47 s each on one H100.", "RPBE relaxation of a bulk metal in the DFT code (1 atoms): 9 s on 8 vCPUs (AMD EPYC).", "RPBE relaxation of a clean slab, 2 runs (64 atoms): 80 to 1,286 s each on 16 vCPUs (Intel Xeon).", "RPBE single point of a clean slab, with the search for lower states, in the DFT code (64 atoms): 1,088 s on 16 vCPUs (Intel Xeon).", "RPBE states of a free atom in the DFT code (1 atoms): 13 s on 8 vCPUs (AMD EPYC).", "RPBE points that settle a minimum, and its search for lower states, in the DFT code (65 atoms): 44 s on one H100.", "RPBE points that settle a saddle, and its search for lower states, in the DFT code, 2 runs (65 atoms): 53 to 56 s each on one H100."]}